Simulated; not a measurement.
{"formula": "CrNbF6", "space_group": "P-1", "property": "band gap", "method": {"name": "HSE06, without phonons or spin–orbit coupling", "program": "dft", "known_error": "In our tests on 44 magnetic insulators of 3d metals, HSE06 missed the measured gap, mostly an edge of absorption, by 0.7 eV on average, and was usually too wide."}, "notes": ["Whether the gap is direct is judged in the zone of the magnetic cell, which is twice as large as the crystal's primitive cell and folds its bands.", "An atomic sphere holds only a third to three quarters of a 4d or 5d ion's spin.", "The remaining notes are on the crystal's structure and ground state.", "r²SCAN+U can choose the wrong magnetic order, or give one to a crystal that really has none."], "caution": "The crystal's structure or ground state is in some doubt; see the notes after the results.", "structure": {"cell": {"a": 5.174, "b": 5.203, "c": 5.565, "alpha": 63.89, "beta": 89.95, "gamma": 62.65}, "sites": [["Cr", "1a", 0, 0, 0], ["Nb", "1f", 0.5, 0, 0.5], ["F", "2i", 0.1294, 0.1121, 0.2578], ["F", "2i", 0.2542, 0.1207, 0.7571], ["F", "2i", 0.4065, 0.4499, 0.2747]], "relaxed_in": "r²SCAN+U (U = 1 eV on Cr)", "starting_structure": "a calculated one from the Alexandria database"}, "values": {"band_gap_eV": 2.47, "gap_type": "indirect", "least_direct_gap_eV": 2.56, "sizes_of_the_largest_moments_within_atomic_spheres_μB": {"Cr": 3.15, "Nb": 0.48}}, "ground_state": {"method": "r²SCAN+U", "program": "dft", "energy_above_hull_meV_per_atom": 30, "band_gap_eV": 0.96, "magnetic_order": "antiferromagnetic", "kind_of_order_is_decided_in_this_method": false}, "notes_on_the_results": {"notes": ["The remaining notes are on the crystal's structure and ground state.", "The magnetic order is undecided, since the lowest states are too close to rank with confidence.", "The gap depends on the order: in r²SCAN+U and on the same k-points, another state, with a net moment of 5.0 μB per formula unit, has a gap that is 0.15 eV narrower."]}, "run_times": {"this_property": ["HSE06 single point with band energies (16 atoms, 32 k-points, bands at 1 k-point, spin-polarised): 29 s on 16 vCPUs (AMD EPYC)."]}}